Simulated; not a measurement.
{"formula": "CaAl2I8", "space_group": "C2/m", "property": "relaxed structure and formation energy", "method": {"name": "r²SCAN+rVV10", "program": "our DFT code", "known_error": "On crystals of molecules or chains in our tests, it missed measured formation enthalpies by 0.07 eV per atom and volumes by 3% on average. Its competing phases and elements may have used any of our builds. Put on one zero, their energies agreed within 0.13 meV per atom in nine of ten, but about one magnetic run in fifty ended in another state."}, "notes": ["The values with spin–orbit coupling rest on a further run, with no atom moved. All the others leave it out. In our tests on six compounds, our DFT code and VASP differed by 0.01 eV per atom on average in the coupling's effect on the formation energy.", "The hull is built from a list of measured and predicted phases of these elements, in the same method. Most of those were relaxed by a learned potential and then loosely by DFT, which in a few left the potential's cell as it was.", "A label such as I1 counts that element's sites, in the structure's order.", "The formation energy is relative to fcc Ca, fcc Al and solid I₂.", "The gap of a halide in r²SCAN+rVV10 is typically 25 to 35% too narrow, by our tests.", "With spin–orbit coupling a gap in r²SCAN+rVV10 is usually too narrow, so it needn't be nearer the real one than the gap without."], "caution": "Some of these results are doubtful; see the notes after them.", "structure": {"cell": {"a": 14.985, "b": 8.747, "c": 7.03, "beta": 93.5}, "sites": [["Ca", "2a", 0, 0, 0], ["Al", "4i", 0.1771, 0, 0.6258], ["I", "4i", 0.1782, 0, 0.2616], ["I", "4i", 0.3364, 0, 0.7557], ["I", "8j", 0.0908, 0.2345, 0.741]], "relaxed_in": "r²SCAN+rVV10", "before_relaxation": {"source": "a calculated one from the Open Quantum Materials Database", "space_group": "C2/m", "cell": {"a": 13.99, "b": 11.476, "c": 7.145, "beta": 97.81}, "sites": [["Ca", "2a", 0, 0, 0], ["Al", "4i", 0.1984, 0, 0.6619], ["I", "4i", 0.1948, 0, 0.2989], ["I", "4i", 0.3721, 0, 0.8083], ["I", "8j", 0.1058, 0.18, 0.7661]]}}, "values": {"formation_energy_eV_per_atom": -1.044, "energy_above_hull_meV_per_atom": 10, "cohesive_energy_eV_per_atom": 2.98, "band_gap_eV": 3.29, "gap_is_direct": true, "least_direct_gap_eV": 3.29, "density_g_per_cm3": 4.01, "volume_Å3_per_atom": 41.81, "magnetic_order": "none", "formation_energy_with_spin_orbit_eV_per_atom": -1.026, "band_gap_with_spin_orbit_eV": 3.08, "least_direct_gap_with_spin_orbit_eV": 3.08, "dimensions_of_bonding": 1, "is_polar": false, "nearest_neighbours_Å": {"Al–I": 2.5, "Ca–I": 3.11}, "neighbours": {"Ca": "6 I (4 at 3.11 and 2 at 3.15 Å) [CaI₆ octahedron, angles 83 to 97°]", "Al": "4 I (1 at 2.50, 1 at 2.56 and 2 at 2.58 Å) [AlI₄ tetrahedron, angles 105 to 112°]", "I1": "1 Al at 2.56 Å and 1 Ca at 3.15 Å", "I2": "1 Al at 2.50 Å", "I3": "1 Al at 2.58 Å and 1 Ca at 3.11 Å"}, "shortest_distances_of_other_pairs_Å": {"Ca–Al": 3.85}, "lowest_mixture_of_other_formulas": [{"formula": "AlI3", "space_group": "P2_1/c", "share_of_atoms": 0.727, "formation_energy_eV_per_atom": -0.735, "structure_is_from": "the Materials Project"}, {"formula": "CaI2", "space_group": "P-3m1", "share_of_atoms": 0.273, "formation_energy_eV_per_atom": -1.849, "structure_is_from": "the Materials Project"}], "energy_above_that_mixture_meV_per_atom": -5}, "notes_on_the_results": {"notes": ["DFT reaches this structure both by itself and after a learned potential has taken the relaxation's first steps. No distortion of lower symmetry was looked for, except any that an order of spins or orbitals brings, so the crystal may be unstable against one.", "The crystal's relaxation moved far from the starting structure.", "Through its 6 I, Ca shares edges with 2 Al, and corners with 2 Al. Through its 4 I, Al shares an edge with 1 Ca, and a corner with 1 Ca.", "The strongest bonds, judged by their lengths, form chains, and the shortest contact between those is I–I at 4.17 Å.", "The crystal lies 10 meV per atom above another structure of this formula, one built by analogy with a form of CdAl₂Cl₈, in space group Pc. That structure has a formation energy of −1.054 eV per atom and 41.4 Å³ per atom, and is listed with 22 atoms in its primitive cell. On its own mesh of k-points, that structure's gap is 3.6 eV in r²SCAN+rVV10.", "No moments survive from a start with parallel spins.", "The band gap is direct, at Γ."]}, "run_times": {"relaxation_and_ground_state": ["The learned potential PET-MAD, first guess at the structure, which DFT may not use (11 atoms): 12 s on 4 vCPUs (Intel Xeon).", "Our DFT code, r²SCAN+rVV10 single point, 3 runs (11 atoms): from 7 s (18 k-points) to 58 s (24 k-points, spin-polarised) on 4 vCPUs, summing to 94 s.", "Our DFT code, r²SCAN+rVV10 relaxation, 5 runs (11 atoms): from 10 s (24 k-points, 2 steps) to 53 s (24 k-points, 10 steps) on 4 vCPUs, summing to 2.7 min.", "Our DFT code, r²SCAN+rVV10 single point with band energies, 2 runs (11 atoms, 24 k-points): 21 s (bands at 10 k-points) and 24 s (bands at 65 k-points) on 4 vCPUs.", "Our DFT code, r²SCAN+rVV10+SOC single point with band energies (11 atoms, 18 k-points, bands at 12 k-points): 43 s on 4 vCPUs (Intel Xeon 6975P-C).", "Our DFT code, r²SCAN+rVV10+SOC single point with band energies (11 atoms, 18 k-points, with a search for the band edges over many further k-points): 3 s on one H100 GPU.", "Together these used 24 vCPU-minutes and 3 s of an H100."]}}